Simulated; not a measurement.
{"formula": "FePd5Pt6", "space_group": "Immm", "property": "electric field gradients and quadrupole couplings", "method": {"name": "r²SCAN", "program": "our DFT code", "known_error": "These runs use our DFT code's usual PAW data, as the ground state did."}, "notes": ["The gradients are for atoms at rest. Vzz is the tensor's principal value of largest size. A coupling is the size of eQVzz/h, for the isotope's tabulated quadrupole moment Q (Stone, IAEA, INDC(NDS)-0833, 2021). A site's number counts its element's sites in the structure's order.", "Spin–orbit coupling is left out, which can move the gradients at and beside Pt. In our tests it moved some heavy elements' by next to nothing, and Bi's in Bi₂Se₃ by over half.", "The gradients are those of the magnetic state, whose order, uneven filling of the orbitals or slight distortion can give a site a gradient or an asymmetry that the structure's symmetry forbids. Where it makes a site's atoms differ, the largest is given. An NQR line leaves out the hyperfine field of that order, which would split it.", "The remaining notes are on the crystal's structure and ground state.", "r²SCAN puts the magnetic metals Cr, Fe and Co too low in energy beside many of their compounds, so one that has been made can seem unstable, most of all where that element is among its competing phases.", "r²SCAN can give a metal moments that are too large, or that the real one lacks, and can choose the wrong order."], "caution": "Some of these results are doubtful; see the notes after them.", "values": {"sites": {"Fe": {"Vzz_1e21_V_per_m2": -0.97, "asymmetry": 0.35}, "Pd1": {"Vzz_1e21_V_per_m2": 2.29, "asymmetry": 0.23, "isotope": "105Pd", "quadrupole_coupling_size_MHz": 36.6, "highest_NQR_line_MHz": 10.8}, "Pd2": {"Vzz_1e21_V_per_m2": 1.67, "asymmetry": 0.29, "isotope": "105Pd", "quadrupole_coupling_size_MHz": 26.7, "highest_NQR_line_MHz": 7.88}, "Pd3": {"Vzz_1e21_V_per_m2": 0.89, "asymmetry": 0.51, "isotope": "105Pd", "quadrupole_coupling_size_MHz": 14.2, "highest_NQR_line_MHz": 4.06}, "Pt1": {"Vzz_1e21_V_per_m2": -0.79, "asymmetry": 0.11, "Vzz_axis": "along b"}, "Pt2": {"Vzz_1e21_V_per_m2": -0.57, "asymmetry": 0.88, "Vzz_axis": "towards a neighbouring Pd"}}}, "structure": {"cell": {"a": 3.885, "b": 7.864, "c": 11.715}, "sites": [["Fe", "2a", 0, 0, 0], ["Pd", "2d", 0.5, 0, 0.5], ["Pd", "4i", 0, 0, 0.3365], ["Pd", "4j", 0.5, 0, 0.165], ["Pt", "4h", 0, 0.2595, 0.5], ["Pt", "8l", 0, 0.2454, 0.1651]], "relaxed_in": "r²SCAN", "starting_structure": "a calculated one from the Alexandria database"}, "ground_state": {"method": "r²SCAN", "program": "our DFT code", "energy_above_hull_meV_per_atom": 7, "magnetic_order": "ferromagnetic"}, "notes_on_the_results": {"notes": ["At Pt1, a coarser mesh of k-points changes the gradient by 13%.", "At Pt2, a coarser mesh of k-points changes the gradient by 12%.", "By Löwdin's projections in our DFT code, Pt1's d orbitals hold 8.99 electrons, and dxy + dx²−y² − (dxz + dyz)/2 − dz² is −0.09, with z along the axis of Vzz; Pt2's d orbitals hold 8.99 electrons, and dxy + dx²−y² − (dxz + dyz)/2 − dz² is −0.02, with z along the axis of Vzz. These counts move charge from anions to cations, so they compare only between sites with like neighbours, and to about 0.03 electron. A positive imbalance makes Vzz more positive, but uneven p orbitals, which aren't counted, often outweigh it.", "The gradient at Pd1, Pd2, Pd3, Pt1 and Pt2 is what is left of large parts that cancel. In our repeats of gradients over 0.3 × 10²¹ V/m² that passed our other checks, our DFT code's and VASP's sizes differed by over a quarter at 3 of 36 sites of Pd.", "At Fe, Pd1, Pd2 and Pd3, a coarser mesh of k-points may change the gradient by up to a quarter, or by 0.04 × 10²¹ V/m² where it is small.", "We haven't compared a gradient at Pt1 and Pt2 with measurement, so the known error doesn't cover it.", "Where the asymmetry is near 1, Vzz's sign and axis say little."]}, "run_times": {"this_property": ["Our DFT code, r²SCAN single point with electric field gradients (12 atoms, 1,080 k-points, spin-polarised): 2.6 min on 16 vCPUs (Intel Xeon).", "Our DFT code, r²SCAN single point with electric field gradients on a coarser k-mesh as a check (12 atoms, 540 k-points, spin-polarised): 62 s on 16 vCPUs (Intel Xeon).", "Our DFT code, r²SCAN single point (12 atoms, 640 k-points, spin-polarised): 56 s on 16 vCPUs (Intel Xeon).", "Together these used 74 vCPU-minutes."]}}